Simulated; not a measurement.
{"formula": "ZnGa3", "space_group": "P4/mmm", "property": "plasma frequency and Fermi velocity", "method": {"name": "r²SCAN", "program": "The DFT code and BoltzTraP2 26.3.1", "known_error": "In our tests on 28 metals, its plasma frequencies missed the measured ones by 13% in the median and were mostly too high, most of all in the magnets Fe and FeSn, at 1.7 and 2.6 times the measured."}, "notes": ["BoltzTraP2 interpolated the bands from 672 irreducible k-points. The sums over the Fermi surface are at 300 K, without spin–orbit coupling. The plasma frequency is Drude's, unscreened. All electrons are taken to have one mean free path λ, which isn't calculated. Correlations that make electrons heavier are left out."], "caution": "The crystal's structure or ground state is in some doubt; see the notes after the results.", "values": {"plasma_frequency_eV": 11.5, "rms_fermi_velocity_1e5_m_per_s": 15.4, "resistivity_times_mean_free_path_1e-16_ohm_m2": 6.02, "lowest_plasma_frequency_eV": 11.15, "highest_plasma_frequency_eV": 12.17, "resistivity_times_mean_free_path_along_best_axis_1e-16_ohm_m2": 5.36, "resistivity_times_mean_free_path_along_worst_axis_1e-16_ohm_m2": 6.41}, "structure": {"cell": {"a": 5.158, "c": 2.614}, "sites": [["Zn", "1a", 0, 0, 0], ["Ga", "1c", 0.5, 0.5, 0], ["Ga", "2e", 0, 0.5, 0.5]], "relaxed_in": "r²SCAN", "starting_structure": "a calculated one from the Alexandria database"}, "ground_state": {"method": "r²SCAN", "program": "dft", "energy_above_hull_meV_per_atom": 149, "magnetic_order": "none"}, "notes_on_the_results": {"notes": ["The plasma frequency is 11.15 eV in the ab plane and 12.17 along c, with a root mean square of 11.50. On their own k-mesh, these sums have 0.37 states per eV and atom at the Fermi level.", "The resistivity times λ is 6.41 × 10⁻¹⁶ Ω m² in the ab plane and 5.36 along c, with a harmonic mean of 6.02.", "The remaining notes are on the crystal's structure and ground state.", "The crystal's relaxation began in space group Pmm2 with 4 atoms in the primitive cell, and ended within 0.03 Å of the higher symmetry of space group P4/mmm.", "Another structure of this formula, one from the Materials Project in space group Pm-3m, lies 20 meV per atom below the crystal."]}, "run_times": {"this_property": ["r²SCAN single point with band energies, 5 runs (4 atoms, 648 k-points): from 10 s (bands at 120 k-points) to 17 s (bands at 672 k-points) on 4 vCPUs (Intel Xeon), summing to 71 s.", "BoltzTraP2, band interpolation and Boltzmann transport, 3 runs (4 atoms, 4 bands): from 6 s (120 irreducible k-points) to 8 s (672 irreducible k-points) on 4 vCPUs (AMD EPYC), summing to 20 s.", "Together these used 6.1 vCPU-minutes."]}}